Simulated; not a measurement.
{"formula": "Ga7AlAs8", "space_group": "F-43m", "property": "a dopant's or impurity's charge states, levels and formation energy", "of": {"defect": "Y on Al's site"}, "series": ["Guests on Al's site in Ga7AlAs8 (F-43m)", "Y on Al's site in different crystals"], "results": {"r²SCAN": {"method": {"name": "r²SCAN supercell at one k-point, searched from several starting structures in PBEsol, corrected for its size, and set against HSE06's band edges, with the energies of the states that are stable or nearly so from a larger supercell of 128 atoms at four k-points", "program": "VASP 6.6.1 for the supercells and the alignment of the band edges, and our DFT code for the host's permittivities, gap in HSE06 and competing phases, with our own scripts for the search, the relaxations and the size correction", "known_error": "As it's run here, against 16 measured levels of s and p elements on a site (12 in Si or Ge), this method was 0.09 eV off on average, or 7% of the gap (34% at worst), where guessing mid-gap is 31% off. That passed our mark. It gave no value for 2 more. The tests of the method as it's run here weren't blind: the calculation, and our rules for which values count, were refined after results on those cases had been seen, though nothing was fitted to them. Formation energies were checked only for 8 interstitial 3d metals in Si, and were 0.43 eV (16%) from measured ones on average, and mostly too low.", "formation_energies": "They are VASP's, all lowered by 0.01 eV, which is our DFT code's difference from it on single points at a charge of 0, each with its own elements. That is because VASP's PAW files here are lighter."}, "values": {"host_band_gap_in_HSE06_eV": 1.48, "stable_charges": [0], "transition_levels": [], "formation_energy_with_fermi_level_at_valence_band_top_eV": {"0": 2.38}, "formation_energy_with_fermi_level_in_mid_gap_eV": 2.38, "growth_for_these_energies": {"favours_the_defect": "most", "chemical_potentials_from_elements_at_0_K_eV": {"Y": -2.73, "Al": -0.34}, "in_equilibrium_with": ["solid AlAs from the Materials Project", "solid YAs from the Materials Project"]}}, "bader_charges": {"method": "Bader's partition of r²SCAN's density in our DFT code, on VASP's structures and spins, in units of e. They are usually much smaller than formal charges.", "by_the_cell's_charge": {"0": {"guest": 1.78, "atom_that_it_replaces": 2.1, "nearest_neighbours": [{"element": "As", "count": 4, "mean_charge": -1.04, "in_the_perfect_crystal": -1.11}]}}}, "second_code": {"method": "Our DFT code repeated the stable states in r²SCAN as single points on VASP's structures and spins, with its own PAW files and its own energies of the elements. It then searched each for a lower electronic state, with the spin free and the atoms held. The structures, the band edges, any change in a larger supercell and any hydrogen-like estimate are taken from the first calculation, so those aren't checked.", "formation_energy_from_the_elements_in_mid_gap": {"VASP_eV": 0.01, "dft_eV": -0.01}, "search_by_charge": {"0": "It found no state more than 0.05 eV lower."}}}, "HSE06": {"method": {"name": "HSE06 supercell at one k-point, with the atoms relaxed from where r²SCAN left them after a search in PBEsol, and corrected for its size, with r²SCAN's changes of energy in a larger supercell of 128 atoms at four k-points", "program": "Our DFT code, after the semilocal runs in VASP 6.6.1, with our own scripts for the search, the relaxations and the size correction", "known_error": "As it's run here, against 18 measured levels of s and p elements on a site (13 in Si or Ge), this method was 0.08 eV off on average, or 9% of the gap (36% at worst), and mostly too high, where guessing mid-gap is 32% off. That passed our mark. The tests of the method as it's run here weren't blind: the calculation, and our rules for which values count, were refined after results on those cases had been seen, though nothing was fitted to them."}, "values": {"host_band_gap_eV": 1.48, "stable_charges": [0], "transition_levels": []}}, "DD-RSH-CAM": {"method": {"name": "DD-RSH-CAM supercell at one k-point, with the atoms relaxed from where r²SCAN left them after a search in PBEsol, and corrected for its size, with r²SCAN's changes of energy in a larger supercell of 128 atoms at four k-points", "program": "Our DFT code, after the semilocal runs in VASP 6.6.1, with our own scripts for the search, the relaxations and the size correction", "known_error": "As it's run here, against 16 measured levels of s and p elements on a site (13 in Si or Ge), this method was 0.10 eV off on average, or 10% of the gap (42% at worst), and mostly too high, where guessing mid-gap is 31% off. That passed our mark. It gave no value for 2 more. The tests of the method as it's run here weren't blind: the calculation, and our rules for which values count, were refined after results on those cases had been seen, though nothing was fitted to them."}, "values": {"host_band_gap_eV": 1.71, "stable_charges": [0], "transition_levels": []}}}, "agreement": "The functionals r²SCAN, HSE06 and DD-RSH-CAM agree that this defect stays neutral, with no donor or acceptor level. These results aren't independent: the hybrids start from r²SCAN's structures and spins, or from each other's, and try no other charge, and r²SCAN takes HSE06's band edges.", "formation_energy_from_the_elements_in_mid_gap": {"about": "The guest comes from its element at 0 K, and any atom that it replaces returns to its own, so no compound limits their chemical potentials. The Fermi level is in the middle of HSE06's gap, and each method has its own lowest charge there. The elements have r²SCAN's structures and magnetic orders in each method, but for weak moments and moves worth under 0.05 eV, and any change that r²SCAN found in a larger supercell is added in each. Unless it's noted otherwise, the r²SCAN and rev-vdW-DF2 values are VASP's, shifted by our DFT code's difference from it on single points in r²SCAN. The HSE06 value comes from the same code and supercells as its levels, with no dispersion forces. The rev-vdW-DF2 value comes from single points in VASP on r²SCAN's structures and spins, at each charge within 0.5 eV of the lowest in r²SCAN. HSE06's and rev-vdW-DF2's formation energies haven't been checked against measurements. HSE06's value rests on elemental Y, and a hybrid is poorly suited to a metal with partly filled d bands.", "r²SCAN": {"program": "VASP, shifted towards our DFT code", "charge": 0, "energy_eV": -0.01}, "HSE06": {"program": "our DFT code", "charge": 0, "energy_eV": 0.07, "by_charge_with_fermi_level_at_valence_band_top_eV": {"0": 0.07}}, "rev-vdW-DF2": {"program": "VASP, shifted towards our DFT code", "charge": 0, "energy_eV": 0.3}, "agreement": {"on_the_sign": "too near zero to tell", "spread_eV": 0.31, "spread_as_percent_of_the_mean_size": 245}}, "explaining_quantities": {"about": "These are for the first supercell, and the charges that came out stable, except those whose energy is only an estimate. Each functional relaxes from the last one's structure, and stops once it's predicted to gain under 8 meV more (16 in r²SCAN, after its first step), so distances may be a few hundredths of an Å off its own minimum, or still the last one's. One k-point can split bonds that should be equal, by as much as 6% for a soft centre in a narrow gap, and so a splitting of that size doesn't show a real distortion. A guest's move off its site may be false too. Orbitals are Kohn–Sham ones at the supercell's one k-point, which misses the band edges, and count from that functional's own valence-band top with no correction for the cell's charge, so they aren't transition levels. The nearest atoms needn't all be bonded.", "host_band_edges_on_r²SCAN's_structure_with_the_mean_potentials_aligned": {"r²SCAN": {"valence_band_top_eV": 0.0, "conduction_band_bottom_eV": 1.06}, "HSE06": {"valence_band_top_eV": -0.17, "conduction_band_bottom_eV": 1.31}}, "host_static_permittivity_in_r²SCAN_principal_values": [13.1, 13.1, 13.1], "r²SCAN": {"moments_and_shares": "within VASP's atomic spheres", "nearest_atoms_of_the_replaced_atom_Å": {"As": [2.45, 2.45, 2.45, 2.45]}, "by_charge": {"0": {"no_atom_moved_in_this_functional": true, "nearest_atoms_Å": {"As": [2.68, 2.69, 2.69, 2.72]}, "guest_off_its_site_Å": 0.14, "largest_move_of_a_host_atom_Å": 0.28, "the_cell's_moment_μB": 0, "highest_filled_orbital": {"eV": -0.23, "percent_on_the_guest": 5}, "lowest_empty_orbital": {"eV": 1.54, "percent_on_the_guest": 1}}}}, "HSE06": {"moments_and_shares": "Hirshfeld's and Voronoi's, in our DFT code", "nearest_atoms_of_the_replaced_atom_Å": {"As": [2.45, 2.45, 2.45, 2.45]}, "by_charge": {"0": {"nearest_atoms_Å": {"As": [2.7, 2.7, 2.7, 2.74]}, "guest_off_its_site_Å": 0.14, "largest_move_of_a_host_atom_Å": 0.29, "the_cell's_moment_μB": 0, "highest_filled_orbital": {"eV": -0.26, "percent_on_the_guest": 2}, "lowest_empty_orbital": {"eV": 1.96, "percent_on_the_guest": 1}}}}, "DD-RSH-CAM": {"moments_and_shares": "Hirshfeld's and Voronoi's, in our DFT code", "nearest_atoms_of_the_replaced_atom_Å": {"As": [2.44, 2.44, 2.44, 2.44]}, "by_charge": {"0": {"nearest_atoms_Å": {"As": [2.7, 2.7, 2.7, 2.74]}, "guest_off_its_site_Å": 0.15, "largest_move_of_a_host_atom_Å": 0.3, "the_cell's_moment_μB": 0, "highest_filled_orbital": {"eV": -0.26, "percent_on_the_guest": 3}, "lowest_empty_orbital": {"eV": 2.08, "percent_on_the_guest": 1}}}}}, "structure": {"host": {"relaxed_in": "r²SCAN", "relaxed_by": "our DFT code", "cell": {"a": 11.34}, "sites": [["Ga", "4a", 0, 0, 0], ["Ga", "24g", 0.0002, 0.25, 0.25], ["Al", "4b", 0.5, 0.5, 0.5], ["As", "16e", 0.3751, 0.3751, 0.3751], ["As", "16e", 0.875, 0.875, 0.875]], "starting_structure": "an ordered model of a disordered alloy, made by putting other elements into a structure from the Materials Project or the Crystallography Open Database and relaxing it with the learned potential PET-OMat"}, "defect_in_r²SCAN": {"supercell_vectors_Å": [[0.0, 11.34, 0.0], [-11.34, 0.0, 0.0], [0.0, 0.0, 11.34]], "the_16_nearest_atoms_from_the_guest_by_charge_Å": {"0": [["As", -1.48, -1.48, -1.69], ["As", 1.69, -1.47, 1.48], ["As", -1.48, 1.69, 1.48], ["As", 1.57, 1.58, -1.57], ["Ga", -2.79, -2.79, -0.11], ["Ga", 0.11, -2.79, 2.79], ["Ga", -2.79, 0.11, 2.8], ["Ga", 0.09, -2.79, -2.98], ["Ga", 2.98, -2.8, -0.09], ["Ga", -2.8, 0.1, -2.98], ["Ga", -2.8, 2.98, -0.09], ["Ga", 2.98, 0.1, 2.8], ["Ga", 0.1, 2.98, 2.8], ["Ga", 2.94, 0.11, -2.94], ["Ga", 0.11, 2.95, -2.94], ["Ga", 2.95, 2.95, -0.1]]}}}, "notes": {"on all the methods": ["Charges from +2 to −2 were calculated, in a supercell of 64 atoms whose images lie 11.3 Å apart. There, at one mean-value k-point, away from Γ, VASP relaxed 27 defect structures with PBEsol, and then, with r²SCAN, the best at each charge that the defect held. A relaxation stops, often at its first step in the second functional, once it is predicted to gain under 4 meV more in the first or 8 meV in the second (16 after its first step), and that gain is counted. One that runs out of steps may have up to 50 meV left. The size correction (after Kumagai and Oba) uses a static permittivity of 13.1. Of the structures in PBEsol, 12 began from random distortions, at a charge of 0. Where PBEsol left other forms near the best there, the lowest few were relaxed in r²SCAN too. That stage found no clearly lower state that is counted.", "An electron that might trap itself beside it wasn't sought.", "Only the nearest neighbours are listed, so longer bonds may be left out.", "Every value leaves out spin–orbit coupling, which in r²SCAN narrows the host's gap by 0.10 eV (10%).", "The host was relaxed with its symmetry kept. On a coarser k-mesh that both codes took, VASP's gap with the supercell's PAW files differs from our DFT code's in HSE06 by −0.015 eV (−1.0%), and in DD-RSH-CAM by −0.066 eV (−3.8%). The conduction-band bottom is set by our DFT code's gap, so depths below it from VASP's cells would change by as much against VASP's own.", "DD-RSH-CAM's share of exact exchange comes from the electronic permittivity in r²SCAN, and wasn't made self-consistent. Fitted to the screening in the random-phase approximation on r²SCAN's bands, its inverse range is 1.20 Å⁻¹.", "The search can still miss a lower structure. In 91 settled defects of a random sample, twelve further random starting structures at each charge that they held lowered the least energy at some Fermi level by over 0.1 eV in 11, in r²SCAN's first supercell. The median of those falls was 0.4 eV (17% of the gap), and the largest 1.9 eV. Counting unstable charges too, 27 of 424 states fell by over 0.1 eV. This record's values include no such further random structures.", "To scale any error here, 0.1 eV is 6.7% of this crystal's gap in HSE06. The tests and other runs of ours that the methods' notes cite mostly used earlier builds of the programs."], "on r²SCAN": ["Aligned by the mean electrostatic potential, HSE06's valence-band top lies 0.17 eV below r²SCAN's, and its conduction-band bottom 0.25 eV above r²SCAN's, whose gap is 1.06 eV with the supercell's settings. Unless it is said below, a deep level stays put while those edges move, so its depth changes by that edge's shift.", "With r²SCAN, VASP also relaxed the states that are stable or nearly so in a larger supercell, of 128 atoms whose images lie 16.0 Å apart, and corrected them likewise. That changed their energies by +0.02 eV at 0. In that cell they and the perfect crystal were last relaxed with four k-points in place of one, which by itself changed their energies by up to 0.02 eV. The results include those changes, while the structures are the first cell's. Any other charge takes the change of the nearest one that was repeated. Counting from the valence-band top, the first cell alone gave no level in the gap.", "The defect is neutral at every Fermi level, with no level in the gap.", "At a charge of 0, it has 4 As at 2.68 to 2.72 Å, where Al had 4 As at 2.45 Å.", "These energies put the crystal 2 meV per atom above its competing phases of other formulas, which is within the functional's error, so it is taken as level with them, which narrows the chemical potentials' range or fixes them.", "The chemical potentials rest on energies at 0 K in r²SCAN, by our DFT code, of the elements, the host and any competing phases, each relaxed within its symmetry and searched for lower magnetic states in small cells. Those phases were picked from lists of known and predicted crystals by earlier calculations and learned potentials' estimates, so one may have been missed. Unmeasured cells that seem to be only the host with a little of the guest weren't counted.", "The formation energy depends only on the difference between the two chemical potentials, and other pairs may give the same."], "on HSE06": ["Our DFT code then relaxed the perfect cell and one of the defect's structures in HSE06, on the same lattice. The perfect cell's atoms hardly moved. The valence-band top and the gap of 1.48 eV are HSE06's by our DFT code for the crystal's own cell, whose atoms were relaxed likewise, but on a k-mesh and with its symmetry kept. That hardly changed the gap.", "At each structure's end our DFT code searched for a lower electronic state, with the net spin free. The atoms were held in that search, so it can miss a state that is lower only once they have moved. For the states that count it found none more than 0.03 eV lower.", "With r²SCAN, VASP also relaxed the states that are stable or nearly so in a larger supercell, of 128 atoms whose images lie 16.0 Å apart, and corrected them likewise. That changed their energies by +0.02 eV at 0. In that cell they and the perfect crystal were last relaxed with four k-points in place of one, which by itself changed their energies by up to 0.02 eV. HSE06 wasn't run in that cell, and its energies at those charges are given the same changes. Any other charge takes the change of the nearest one that was repeated.", "The defect is neutral at every Fermi level, with no level found in the gap. No positive state was found to be stable in the gap. No negative state was found to be stable in the gap.", "Counting from the valence-band top, the study from r²SCAN's energies, in the same gap, has no level in the gap.", "At a charge of 0, it has 4 As at 2.70 to 2.74 Å, where Al had 4 As at 2.45 Å.", "The defect's own relaxation in HSE06 gained 0.00 eV at 0."], "on DD-RSH-CAM": ["Our DFT code then relaxed the perfect cell and one of the defect's structures in DD-RSH-CAM, on the same lattice. The perfect cell's atoms moved by up to 0.01 Å, which gained 0.00 eV, and the defect's structures were given the same moves beforehand. The valence-band top and the gap of 1.71 eV are DD-RSH-CAM's by our DFT code for the crystal's own cell, whose atoms were relaxed likewise, but on a k-mesh and with its symmetry kept. That hardly changed the gap. DD-RSH-CAM's share of exact exchange falls from 100% at short range to 9% at long range, which is the inverse of the crystal's electronic permittivity, and is half way between at 0.4 Å.", "At each structure's end our DFT code searched for a lower electronic state, with the net spin free. The atoms were held in that search, so it can miss a state that is lower only once they have moved. For the states that count it found none more than 0.03 eV lower.", "With r²SCAN, VASP also relaxed the states that are stable or nearly so in a larger supercell, of 128 atoms whose images lie 16.0 Å apart, and corrected them likewise. That changed their energies by +0.02 eV at 0. In that cell they and the perfect crystal were last relaxed with four k-points in place of one, which by itself changed their energies by up to 0.02 eV. DD-RSH-CAM wasn't run in that cell, and its energies at those charges are given the same changes. Any other charge takes the change of the nearest one that was repeated.", "The defect is neutral at every Fermi level, with no level found in the gap. No positive state was found to be stable in the gap. No negative state was found to be stable in the gap.", "Counting from the valence-band top, the study from r²SCAN's energies, in HSE06's gap of 1.5 eV, has no level in the gap.", "At a charge of 0, it has 4 As at 2.70 to 2.74 Å, where Al had 4 As at 2.44 Å.", "The defect's own relaxation in DD-RSH-CAM gained 0.00 eV at 0."]}, "run_times": ["HSE06 single point, with a search for lower states, in our DFT code (64 atoms): 180 s on 8 vCPUs (AMD EPYC).", "HSE06 relaxation, with a search for lower states, in our DFT code, 2 runs (64 atoms): 117 to 326 s each on 8 vCPUs (AMD EPYC, Intel Xeon).", "HSE06 band edges of the host in our DFT code, 2 runs (16 atoms): 17 to 40 s each on 16 vCPUs (AMD EPYC, Intel Xeon).", "HSE06 relaxation of the host's own cell in our DFT code (16 atoms): 37 s on 16 vCPUs (Intel Xeon).", "DD-RSH-CAM single point, with a search for lower states, in our DFT code (64 atoms): 259 s on 8 vCPUs (AMD EPYC).", "DD-RSH-CAM relaxation, with a search for lower states, in our DFT code, 2 runs (64 atoms): 169 to 518 s each on 8 vCPUs (AMD EPYC, Intel Xeon).", "DD-RSH-CAM band edges of the host in our DFT code (16 atoms): 20 s on 16 vCPUs (AMD EPYC).", "DD-RSH-CAM relaxation of the host's own cell in our DFT code (16 atoms): 61 s on 8 vCPUs (AMD EPYC).", "DD-RSH-CAM band edges of the host in our DFT code (16 atoms): 48 s on 8 vCPUs (AMD EPYC).", "HSE06 single point of a reference in our DFT code, 2 runs (1 to 2 atoms): 11 to 20 s each on 8 vCPUs (AMD EPYC).", "r²SCAN single point, with a search for lower states, in our DFT code, 2 runs (64 atoms): 52 to 71 s each on 8 vCPUs (AMD EPYC, Intel Xeon).", "r²SCAN single point of a reference in our DFT code, 2 runs (1 to 2 atoms): 2 to 26 s each on 8 vCPUs (AMD EPYC, Intel Xeon)."]}